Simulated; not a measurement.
{"formula": "La8AuSn2", "space_group": "C2/m", "property": "plasma frequency and Fermi velocity", "method": {"name": "r²SCAN", "program": "The DFT code and BoltzTraP2 26.3.1", "known_error": "In our tests on 28 metals, its plasma frequencies missed the measured ones by 13% in the median and were mostly too high, most of all in the magnets Fe and FeSn, at 1.7 and 2.6 times the measured."}, "notes": ["BoltzTraP2 interpolated the bands from 3783 irreducible k-points. The sums over the Fermi surface are at 300 K, without spin–orbit coupling. The plasma frequency is Drude's, unscreened. All electrons are taken to have one mean free path λ, which isn't calculated. Correlations that make electrons heavier are left out."], "structure": {"cell": {"a": 20.315, "b": 5.311, "c": 7.069, "beta": 106.31}, "sites": [["La", "4i", 0.0902, 0, 0.4653], ["La", "4i", 0.1536, 0, 0.9932], ["La", "4i", 0.2827, 0, 0.6902], ["La", "4i", 0.4866, 0, 0.2168], ["Au", "2a", 0, 0, 0], ["Sn", "4i", 0.3234, 0, 0.2614]], "relaxed_in": "r²SCAN", "starting_structure": "a calculated one from the Alexandria database"}, "values": {"plasma_frequency_eV": 1.95, "rms_fermi_velocity_1e5_m_per_s": 2.17, "resistivity_times_mean_free_path_1e-16_ohm_m2": 30.2, "lowest_plasma_frequency_eV": 1.54, "highest_plasma_frequency_eV": 2.19, "resistivity_times_mean_free_path_along_best_axis_1e-16_ohm_m2": 25.0, "resistivity_times_mean_free_path_along_worst_axis_1e-16_ohm_m2": 43.4}, "ground_state": {"method": "r²SCAN", "program": "dft", "energy_above_hull_meV_per_atom": 51, "magnetic_order": "none"}, "notes_on_the_results": {"notes": ["The plasma frequency is 2.19 eV along b, 2.07 at 3° from c and 1.54 at 3° from the normal to the bc plane, with a root mean square of 1.95. On their own k-mesh, these sums have 1.03 states per eV and atom at the Fermi level.", "The resistivity times λ is 25.0 × 10⁻¹⁶ Ω m² along b, 27.6 at 8° from c and 43.4 at 8° from the normal to the bc plane, with a harmonic mean of 30.2."]}, "run_times": {"this_property": ["r²SCAN single point with band energies, 10 runs (11 atoms, 120 k-points): from 18 s (bands at 64 k-points) to 2.1 min (bands at 1,891 k-points) on 16 vCPUs, summing to 9.7 min.", "BoltzTraP2, band interpolation and Boltzmann transport, 4 runs (11 atoms, 8 bands): from 4 s (64 irreducible k-points) to 11 s (1,332 irreducible k-points) on 4 vCPUs (AMD EPYC), summing to 24 s.", "BoltzTraP2, band interpolation and Boltzmann transport (11 atoms, 8 bands, 3,783 irreducible k-points): 29 s on 32 vCPUs (AMD EPYC).", "Together these used 2.9 vCPU-hours."]}}